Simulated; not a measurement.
{"formula": "Mg2Mn(PO4)2", "space_group": "P2_1/c", "property": "thermal expansion", "method": {"name": "the quasi-harmonic approximation to first order (Grüneisen's relation), by finite displacements in r²SCAN+U", "program": "The DFT code for the forces and stresses, with our own scripts for the phonons and their sums", "known_error": "In our test of r²SCAN on 31 insulators without moments, mostly simple and all bonded in three dimensions, the mean coefficient near 300 K was typically 9% from the measured one, and nine in ten were within 20%, while the seven whose axes were compared, all uniaxial, were typically 1 × 10⁻⁶/K off along an axis and 4 at worst, which a crystal that expands more may exceed."}, "notes": ["The phonons are frozen waves at 2 special wavevectors, in supercells of up to 52 atoms, with the crystal pulled and pushed by up to 0.8%.", "The modes and the stiffness are kept as at 0 K, so above 300 K a real crystal's coefficient usually rises further than these do.", "The full quasi-harmonic approximation, which lets the crystal soften as it swells and here, as a simplification, takes each frequency as a straight line in the strain, tends to overshoot in insulators.", "The listed modes are at the volume of 0 K, and their Grüneisen parameters are for pressure from all sides. A single mode's is less sure than a group's, above all at a low frequency.", "Left out are defects, melting and other changes of phase, and any anharmonicity beyond the modes' shift with strain.", "The spins are held in their order of 0 K at every temperature, so the change of volume as that order is lost, as in Invar, is left out too, as is their heat capacity.", "Heat's excitation of an ion's low-lying d or f levels isn't calculated, so where such levels are unequally filled the axes can be far off.", "A mean coefficient is over the directions, and at one temperature unless a range is named. The bulk moduli are Reuss's bound. Those at 0 and 300 K are the static lattice's at those temperatures' volumes, so they have only the softening that comes from swelling. The modes are grouped by frequency, and their Grüneisen parameters are weighted by heat capacity. Those, the thermal pressures and any compliances are at the volume of 0 K with zero-point motion, and the mean coefficient is the thermal pressure over three times the modulus there.", "Wavevectors q are in the reciprocal axes of the conventional cell.", "The remaining notes are on the crystal's structure and ground state.", "In our tests on oxides of divalent Mn or Ni, the gap in r²SCAN with a U was mostly too narrow, by up to 1.8 eV.", "r²SCAN+U can choose the wrong magnetic order, or give one to a crystal that really has none."], "caution": "Some of these results are doubtful; see the notes after them.", "structure": {"cell": {"a": 5.095, "b": 8.413, "c": 8.977, "beta": 121.08}, "sites": [["Mg", "4e", 0.0126, 0.1406, 0.6071], ["Mn", "2a", 0, 0, 0], ["P", "4e", 0.3298, 0.6986, 0.2973], ["O", "4e", 0.1704, 0.6372, 0.7379], ["O", "4e", 0.1783, 0.5791, 0.1449], ["O", "4e", 0.2714, 0.6524, 0.4435], ["O", "4e", 0.3277, 0.2067, 0.1371]], "relaxed_in": "r²SCAN+U (U = 1.7 eV on Mn)", "starting_structure": "a calculated one from the Materials Project"}, "values": {"mean_linear_expansion_at_300_K_1e-6_per_K": 6.9, "expansion_by_axis_at_300_K_1e-6_per_K": {"a": 1.2, "b": 13.1, "c": 1.5}, "principal_expansions_at_300_K_1e-6_per_K": [-0.9, 8.4, 13.1], "mean_linear_expansion_by_temperature_1e-6_per_K": {"100 K": null, "200 K": 5.3, "300 K": 6.9, "400 K": 7.7, "500 K": 8.2, "700 K": 8.8, "1000 K": 9.1, "1300 K": null}, "mean_linear_expansion_from_300_to_1000_K_1e-6_per_K": 8.5, "fully_quasi_harmonic_expansion_at_300_K_1e-6_per_K": 7.1, "mean_gruneisen_parameter_at_300_K": 0.66, "mean_frequency_by_third_of_the_modes_cm-1": {"lowest": 170, "middle": 398, "highest": 876}, "gruneisen_parameter_by_third_of_the_modes": {"lowest": 0.6, "middle": 0.8, "highest": 0.4}, "part_of_mean_expansion_by_third_of_the_modes_1e-6_per_K": {"lowest": 3.0, "middle": 3.3, "highest": 0.6}, "thermal_pressure_at_300_K_MPa_per_K": 1.4, "zero_point_swelling_percent_of_volume": 0.85, "volume_at_300_K_Å3_per_atom": 12.83, "density_at_300_K_g_per_cm3": 2.92, "static_bulk_modulus_GPa": 72, "bulk_modulus_at_0_K_GPa": 69, "bulk_modulus_at_300_K_GPa": 68, "heat_capacity_at_constant_pressure_at_300_K_J_per_K_mol_atoms": 16.6, "specific_heat_at_300_K_J_per_g_K": 0.735, "calculated_wavevectors": [{"at": "q = (0, 1/2, 1/2)", "percent_of_zone": 50.0, "modes_as_cm-1_and_gruneisen_parameter": [[71, -0.9], [71, -0.9], [97, 0.1], [97, 0.1], [105, 0.4], [105, 0.4], [120, 1.2], [120, 1.2], [145, 3.7], [145, 3.7], [163, -0.5], [163, -0.5], [167, 0.1], [167, 0.1], [182, 0.16], [182, 0.16], [194, 0.22], [194, 0.22], [207, 0.56], [207, 0.56], [211, 0.94], [211, 0.94], [226, 1.12], [226, 1.12], [256, 1.13], [256, 1.13], [274, 1.19], [274, 1.19], [285, 1.31], [285, 1.31], [314, 0.75], [314, 0.75], [327, 0.56], [327, 0.56], [356, 0.91], [356, 0.91], [359, 0.94], [359, 0.94], [380, 0.83], [380, 0.83], [428, 0.54], [428, 0.54], [455, 0.46], [455, 0.46], [457, 0.84], [457, 0.84], [488, 1.14], [488, 1.14], [495, 1.29], [495, 1.29], [564, 0.3], [564, 0.3], [569, 0.39], [569, 0.39], [595, 0.32], [595, 0.32], [624, 0.43], [624, 0.43], [636, 0.36], [636, 0.36], [647, 0.34], [647, 0.34], [972, 0.29], [972, 0.29], [973, 0.34], [973, 0.34], [1014, 0.3], [1014, 0.3], [1018, 0.41], [1018, 0.41], [1062, 0.42], [1062, 0.42], [1071, 0.42], [1071, 0.42], [1096, 0.3], [1096, 0.3], [1115, 0.41], [1115, 0.41]]}, {"at": "q = (1/2, 1/2, 0)", "percent_of_zone": 50.0, "modes_as_cm-1_and_gruneisen_parameter": [[88, -0.9], [88, -0.9], [105, 0.9], [105, 0.9], [125, -0.4], [125, -0.4], [139, 0.0], [139, 0.0], [151, 0.6], [151, 0.6], [162, 1.2], [162, 1.2], [173, 1.57], [173, 1.57], [184, 0.94], [184, 0.94], [204, 2.42], [204, 2.42], [208, 0.12], [208, 0.12], [229, 0.19], [229, 0.19], [251, 0.71], [251, 0.71], [251, 0.6], [251, 0.6], [267, 0.66], [267, 0.66], [282, 0.71], [282, 0.71], [318, 0.76], [318, 0.76], [329, 0.63], [329, 0.63], [341, 0.71], [341, 0.71], [377, 1.35], [377, 1.35], [391, 0.82], [391, 0.82], [397, 1.43], [397, 1.43], [444, 0.76], [444, 0.76], [465, 0.52], [465, 0.52], [485, 1.04], [485, 1.04], [509, 1.09], [509, 1.09], [567, 0.3], [567, 0.3], [579, 0.41], [579, 0.41], [588, 0.27], [588, 0.27], [602, 0.34], [602, 0.34], [633, 0.33], [633, 0.33], [649, 0.4], [649, 0.4], [968, 0.29], [968, 0.29], [972, 0.32], [972, 0.32], [1001, 0.35], [1001, 0.35], [1020, 0.41], [1020, 0.41], [1031, 0.32], [1031, 0.32], [1066, 0.44], [1066, 0.44], [1128, 0.41], [1128, 0.41], [1149, 0.33], [1149, 0.33]]}]}, "measured": ["Measured: volume 12.46 Å³/atom (diffraction)."], "ground_state": {"method": "r²SCAN+U", "program": "dft", "energy_above_hull_meV_per_atom": 4, "magnetic_order": "antiferromagnetic"}, "notes_on_the_results": {"notes": ["As a check, a set that samples the zone more coarsely (one special wavevector, in a supercell of 52 atoms) gives a mean coefficient of 7.3 × 10⁻⁶/K and a mean Grüneisen parameter of 0.70, both at 300 K. In one direction the two sets' coefficients differ by up to 1.5 × 10⁻⁶/K. Both sets were chosen by the learned potential PET-OMat, which gives 7.6 × 10⁻⁶/K for the mean coefficient at 300 K, on a structure that the potential relaxed and DFT didn't.", "By 1300 K its length in one direction has changed by over 1.7%, beyond which this first-order theory isn't trusted. At face value, and if the crystal stays solid, its mean coefficient is 9.3 × 10⁻⁶/K at 1300 K, which isn't counted as a result.", "At 100 K these wavevectors give a mean coefficient of 2.4 × 10⁻⁶/K, which may be far off and isn't counted as a result, since they stand poorly for the lowest modes.", "In the coarser set of wavevectors, the Grüneisen parameters of the groups of modes differ by up to 0.10, and their mean frequencies by up to 3%.", "Modes with a negative Grüneisen parameter cancel 7% of what the rest adds to the mean coefficient. In the coarser set that share is 1%.", "In so low a symmetry the expansion's principal directions needn't be the cell's axes. That of the lowest coefficient lies at 28° to a, 90° to b and 31° to c, and that of the highest at 90° to a, 0° to b and 90° to c. At the rate that holds at 300 K, β changes by −0.45° for each 1000 K.", "In DFT the crystal has no imaginary mode at the wavevectors that were calculated for these numbers, near the volume that zero-point motion gives it. It is stable throughout the zone in the learned potential PET-OMat, on a structure that the potential relaxed and DFT didn't.", "A separate calculation of its harmonic spectrum, by frozen waves, found no imaginary mode at its own wavevectors.", "The remaining notes are on the crystal's structure and ground state.", "In rougher runs, whose k-points may differ, another magnetic order lies only 1.5 meV per Mn above the one that is given, and has a gap in r²SCAN+U that is about 0.3 eV narrower."]}, "run_times": {"this_property": ["The learned potential PET-OMat, relaxation, and quasi-harmonic phonons in supercells (26-atom unit cell): 5.1 min on 16 vCPUs (AMD EPYC).", "r²SCAN+U single point, 556 runs (spin-polarised): from 15 s (26 atoms, 72 k-points) to 2.6 min (52 atoms, 3×3×3 k-mesh) on 16 vCPUs, summing to 8.6 h.", "Together these used 138 vCPU-hours."]}}